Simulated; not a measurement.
{"formula": "C5H14N2O7Se2V", "space_group": "P2_1", "property": "electric field gradients and quadrupole couplings", "method": {"name": "r²SCAN+rVV10", "program": "dft", "known_error": "In our tests on 74 crystals, none a known magnet or with a U, 83 quadrupole couplings lay typically 10% from the measured ones, but small ones can be far off, and in four salts with nearly degenerate d orbitals Fe's Mössbauer splittings were mostly 1.6 to 3 times too large."}, "notes": ["The gradients are for atoms at rest. Vzz is the tensor's principal value of largest size. A coupling is the size of eQVzz/h, for the isotope's tabulated quadrupole moment Q (Stone, IAEA, INDC(NDS)-0833, 2021). A site's number counts its element's sites in the structure's order.", "The gradients are those of the magnetic state, whose order, uneven filling of the orbitals or slight distortion can give a site a gradient or an asymmetry that the structure's symmetry forbids. Where it makes a site's atoms differ, the largest is given. An NQR line leaves out the hyperfine field of that order, which would split it.", "Our tests had no ²H, and no ¹⁴N in a molecule. Where water or a CH₃, NH₃ or NH₄ group turns, a measured coupling is an average, and can be far smaller.", "The remaining notes are on the crystal's structure and ground state.", "Without a U, the gap in r²SCAN+rVV10 of a compound with moments on an open d shell can be several times too narrow.", "r²SCAN+rVV10 can choose the wrong magnetic order, or give one to a crystal that really has none."], "caution": "Some of these results are doubtful; see the notes after them.", "values": {"sites": {"N1": {"Vzz_1e21_V_per_m2": -3.69, "asymmetry": 0.85, "isotope": "14N", "quadrupole_coupling_size_MHz": 1.82, "highest_NQR_line_MHz": 1.76}, "N2": {"Vzz_1e21_V_per_m2": -3.37, "asymmetry": 0.95, "isotope": "14N", "quadrupole_coupling_size_MHz": 1.67, "highest_NQR_line_MHz": 1.64}, "H1": {"Vzz_1e21_V_per_m2": 2.81, "asymmetry": 0.03, "isotope": "2H", "quadrupole_coupling_size_MHz": 0.194, "highest_NQR_line_MHz": 0.147}, "H2": {"Vzz_1e21_V_per_m2": 2.82, "asymmetry": 0.05, "isotope": "2H", "quadrupole_coupling_size_MHz": 0.195, "highest_NQR_line_MHz": 0.149}, "H3": {"Vzz_1e21_V_per_m2": 2.54, "asymmetry": 0.05, "isotope": "2H", "quadrupole_coupling_size_MHz": 0.176, "highest_NQR_line_MHz": 0.134}, "H4": {"Vzz_1e21_V_per_m2": 2.63, "asymmetry": 0.06, "isotope": "2H", "quadrupole_coupling_size_MHz": 0.182, "highest_NQR_line_MHz": 0.139}, "H5": {"Vzz_1e21_V_per_m2": 1.94, "asymmetry": 0.07, "isotope": "2H", "quadrupole_coupling_size_MHz": 0.134, "highest_NQR_line_MHz": 0.103}, "H6": {"Vzz_1e21_V_per_m2": 2.55, "asymmetry": 0.05, "isotope": "2H", "quadrupole_coupling_size_MHz": 0.176, "highest_NQR_line_MHz": 0.135}, "H7": {"Vzz_1e21_V_per_m2": 2.63, "asymmetry": 0.07, "isotope": "2H", "quadrupole_coupling_size_MHz": 0.182, "highest_NQR_line_MHz": 0.139}, "H8": {"Vzz_1e21_V_per_m2": 2.7, "asymmetry": 0.05, "isotope": "2H", "quadrupole_coupling_size_MHz": 0.187, "highest_NQR_line_MHz": 0.143}, "H9": {"Vzz_1e21_V_per_m2": 2.13, "asymmetry": 0.07, "isotope": "2H", "quadrupole_coupling_size_MHz": 0.147, "highest_NQR_line_MHz": 0.113}, "H10": {"Vzz_1e21_V_per_m2": 1.74, "asymmetry": 0.1, "isotope": "2H", "quadrupole_coupling_size_MHz": 0.12, "highest_NQR_line_MHz": 0.093}, "H11": {"Vzz_1e21_V_per_m2": 1.87, "asymmetry": 0.09, "isotope": "2H", "quadrupole_coupling_size_MHz": 0.13, "highest_NQR_line_MHz": 0.1}, "H12": {"Vzz_1e21_V_per_m2": 2.69, "asymmetry": 0.02, "isotope": "2H", "quadrupole_coupling_size_MHz": 0.186, "highest_NQR_line_MHz": 0.141}, "H13": {"Vzz_1e21_V_per_m2": 2.67, "asymmetry": 0.06, "isotope": "2H", "quadrupole_coupling_size_MHz": 0.185, "highest_NQR_line_MHz": 0.141}, "H14": {"Vzz_1e21_V_per_m2": 2.68, "asymmetry": 0.06, "isotope": "2H", "quadrupole_coupling_size_MHz": 0.186, "highest_NQR_line_MHz": 0.142}, "V": {"Vzz_1e21_V_per_m2": 7.28, "asymmetry": 0.06, "Vzz_axis": "towards a neighbouring O", "isotope": "51V", "quadrupole_coupling_size_MHz": 9.15, "highest_NQR_line_MHz": 1.96}, "C1": {"Vzz_1e21_V_per_m2": 3.24, "asymmetry": 0.28}, "C2": {"Vzz_1e21_V_per_m2": 3.53, "asymmetry": 0.49}, "C3": {"Vzz_1e21_V_per_m2": 1.17, "asymmetry": 0.47}, "C4": {"Vzz_1e21_V_per_m2": 3.1, "asymmetry": 0.31}, "C5": {"Vzz_1e21_V_per_m2": 3.27, "asymmetry": 0.29}, "O1": {"Vzz_1e21_V_per_m2": -1.03, "asymmetry": 0.41, "isotope": "17O", "quadrupole_coupling_size_MHz": 0.636, "highest_NQR_line_MHz": 0.185}, "O2": {"Vzz_1e21_V_per_m2": 13.6, "asymmetry": 0.16, "isotope": "17O", "quadrupole_coupling_size_MHz": 8.43, "highest_NQR_line_MHz": 2.52}, "O3": {"Vzz_1e21_V_per_m2": 14.0, "asymmetry": 0.15, "isotope": "17O", "quadrupole_coupling_size_MHz": 8.68, "highest_NQR_line_MHz": 2.59}, "O4": {"Vzz_1e21_V_per_m2": 13.6, "asymmetry": 0.25, "isotope": "17O", "quadrupole_coupling_size_MHz": 8.43, "highest_NQR_line_MHz": 2.5}, "O5": {"Vzz_1e21_V_per_m2": 13.3, "asymmetry": 0.28, "isotope": "17O", "quadrupole_coupling_size_MHz": 8.24, "highest_NQR_line_MHz": 2.43}, "O6": {"Vzz_1e21_V_per_m2": 13.5, "asymmetry": 0.17, "isotope": "17O", "quadrupole_coupling_size_MHz": 8.34, "highest_NQR_line_MHz": 2.49}, "O7": {"Vzz_1e21_V_per_m2": 13.5, "asymmetry": 0.17, "isotope": "17O", "quadrupole_coupling_size_MHz": 8.37, "highest_NQR_line_MHz": 2.5}, "Se1": {"Vzz_1e21_V_per_m2": -34.5, "asymmetry": 0.08}, "Se2": {"Vzz_1e21_V_per_m2": -35.2, "asymmetry": 0.04}}}, "structure": {"cell": {"a": 7.861, "b": 8.545, "c": 8.705, "beta": 90.24}, "sites": [["N", "2a", 0.0933, 0, 0.1793], ["N", "2a", 0.1093, 0.7464, 0.6985], ["H", "2a", 0.0572, 0.4986, 0.3809], ["H", "2a", 0.1018, 0.4732, 0.1863], ["H", "2a", 0.1156, 0.2081, 0.4244], ["H", "2a", 0.123, 0.5596, 0.9505], ["H", "2a", 0.1295, 0.9416, 0.2814], ["H", "2a", 0.1372, 0.3791, 0.8457], ["H", "2a", 0.1403, 0.2143, 0.0726], ["H", "2a", 0.1537, 0.5244, 0.602], ["H", "2a", 0.1548, 0.8057, 0.7962], ["H", "2a", 0.1543, 0.9365, 0.0899], ["H", "2a", 0.16, 0.8011, 0.5997], ["H", "2a", 0.2658, 0.4412, 0.3232], ["H", "2a", 0.2988, 0.1541, 0.205], ["H", "2a", 0.3136, 0.5923, 0.7298], ["V", "2a", 0.3978, 0.1477, 0.7498], ["C", "2a", 0.08, 0.2568, 0.3122], ["C", "2a", 0.0938, 0.5, 0.8426], ["C", "2a", 0.1302, 0.4276, 0.3007], ["C", "2a", 0.1619, 0.1611, 0.1854], ["C", "2a", 0.1768, 0.5846, 0.7107], ["O", "2a", 0.1945, 0.1587, 0.7593], ["O", "2a", 0.2223, 0.8725, 0.4364], ["O", "2a", 0.2476, 0.828, 0.9686], ["O", "2a", 0.4429, 0.9435, 0.6515], ["O", "2a", 0.4822, 0.0472, 0.9378], ["O", "2a", 0.4713, 0.2412, 0.5548], ["O", "2a", 0.4856, 0.3419, 0.8452], ["Se", "2a", 0.4296, 0.921, 0.4546], ["Se", "2a", 0.4604, 0.8473, 0.9623]], "relaxed_in": "r²SCAN+rVV10", "starting_structure": "a measured one from the Crystallography Open Database"}, "ground_state": {"method": "r²SCAN+rVV10", "program": "dft", "energy_above_hull_meV_per_atom": 220, "magnetic_order": "ferromagnetic", "kind_of_order_is_decided_in_this_method": false}, "notes_on_the_results": {"notes": ["Among the atoms of V, Vzz lies along 2 different directions.", "By Löwdin's projections, V's d orbitals hold 3.31 electrons, and dxy + dx²−y² − (dxz + dyz)/2 − dz² is +0.28, with z along the axis of Vzz. These counts move charge from anions to cations, so they compare only between sites with like neighbours, and to about 0.03 electron. A positive imbalance makes Vzz more positive, but uneven p orbitals, which aren't counted, often outweigh it.", "Where the asymmetry is near 1, Vzz's sign and axis say little.", "The remaining notes are on the crystal's structure and ground state.", "The magnetic order is undecided, since the lowest states are too close to rank with confidence."]}, "run_times": {"this_property": ["r²SCAN+rVV10 single point with electric field gradients (62 atoms, 72 k-points, spin-polarised): 1.7 min on 16 vCPUs (AMD EPYC).", "r²SCAN+rVV10 single point (62 atoms, 72 k-points, spin-polarised): 2.6 min on 16 vCPUs (AMD EPYC).", "Together these used 69 vCPU-minutes."]}}